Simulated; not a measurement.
{"series": "Films of MgPd3 (space group Pm-3m) with diffuse faces", "what_changes": "the face and the current's direction", "about": "These values are gathered from the members' own records, and the series may have further members that aren't given here. A pair of members is compared in the methods that have both. The methods disagree on it if two put it in opposite orders, each by more than any stated margin, and it's otherwise too close to tell if one is within that margin. Signs are counted likewise. A percentage is null where the mean size is within the margin. Agreement between methods doesn't show that they're right.", "quantities": [{"quantity": "the resistivity at 10 nm and 295 K, in µΩ cm", "methods_and_checks": ["Plane-wave PAW DFT, on perfect crystals, each at its functional's own 0 K lattice. Each film or square line is a flawless single crystal at 295 K, with the bulk's bands, and with walls that are assumed to scatter every electron diffusely. Grain boundaries, liners, surface states and confinement are left out, so the narrowest widths only show that model's limit. It's solved in the relaxation-time approximation, in which each state takes the transport time of the nearest patch of the Fermi surface in the bulk's full Boltzmann solution for scattering by phonons. A mean is over 192 evenly spread orientations, as for long grains in series. This model passed its lab check on elemental metals' films. With diffuse faces the main method differed from 16 measured rises in resistivity of thin single-crystal films, of 6 elemental metals and nearly all from one laboratory, by 39% on average (12 too low), where our limit for passing is 50%, and gave about half of the one magnet's. It differed from 12 less certain values by a factor of 1.5 on average. An earlier study of this model missed a stricter limit on more films. Lines are unchecked. No compound has a firm check. The indices count a conventional cell whose a, b and c are 3.93, 3.93 and 3.93 Å."], "members": [{"member": "(001), with the current along [100]", "r²SCAN": 12.8, "PBEsol": 13.1, "RPBE": 14.0, "r²SCAN with spin–orbit coupling": 13.5}, {"member": "(001), with the current at right angles to [100]", "r²SCAN": 12.8, "PBEsol": 13.1, "RPBE": 14.0, "r²SCAN with spin–orbit coupling": 13.5}, {"member": "(110), with the current along [001]", "r²SCAN": 13.8, "PBEsol": 13.8, "RPBE": 14.9, "r²SCAN with spin–orbit coupling": 14.5}, {"member": "(110), with the current at right angles to [001]", "r²SCAN": 14.8, "PBEsol": 15.0, "RPBE": 16.0, "r²SCAN with spin–orbit coupling": 15.6}, {"member": "(111), with the current along [10-1]", "r²SCAN": 13.6, "PBEsol": 14.0, "RPBE": 14.8, "r²SCAN with spin–orbit coupling": 14.4}, {"member": "(111), with the current at right angles to [10-1]", "r²SCAN": 13.6, "PBEsol": 14.0, "RPBE": 14.8, "r²SCAN with spin–orbit coupling": 14.4}], "agreement": {"margin": 0.1, "all methods": {"on_each_member's_sign": {"agree": 6, "disagree": 0}, "on_each_pair's_order": {"agree": 11, "disagree": 2, "too_close_to_tell": 2}}, "PBEsol against r²SCAN": {"on_each_member's_sign": {"agree": 6, "disagree": 0}, "on_each_pair's_order": {"agree": 11, "disagree": 2, "too_close_to_tell": 2}, "mean_difference": 0.267, "mean_absolute_difference_as_percent_of_the_mean_size": 2.0, "mean_absolute_difference_in_changes_between_members_as_percent_of_their_mean_size": 20.0}, "RPBE against r²SCAN": {"on_each_member's_sign": {"agree": 6, "disagree": 0}, "on_each_pair's_order": {"agree": 11, "disagree": 0, "too_close_to_tell": 4}, "mean_difference": 1.18, "mean_absolute_difference_as_percent_of_the_mean_size": 8.7, "mean_absolute_difference_in_changes_between_members_as_percent_of_their_mean_size": 3.8}, "r²SCAN with spin–orbit coupling against r²SCAN": {"on_each_member's_sign": {"agree": 6, "disagree": 0}, "on_each_pair's_order": {"agree": 11, "disagree": 0, "too_close_to_tell": 4}, "mean_difference": 0.75, "mean_absolute_difference_as_percent_of_the_mean_size": 5.5, "mean_absolute_difference_in_changes_between_members_as_percent_of_their_mean_size": 6.9}}}]}